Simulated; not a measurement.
{"material": "amorphous SiO₂/largely crystalline HfO₂ with an oxide layer of 50% Sm and 50% Sr", "family": "dipole layers between amorphous silica and largely crystalline hafnia", "design": {"dopant": "Sm", "codopant": "Sr", "share": 50}, "added_cations_1e14_per_cm2": {"Sm": 3.63, "Sr": 3.63}, "method": "Learned potentials made this structure. NEP89 quenched the two films, and PET-MAD relaxed them, and then, with every mass set to 25 u, melted the middle of the stack at 5000 K, held it at 3200 K for 4.5 ps, cooled it to 1400 K in 9 ps and then to 100 K, and relaxed it. r²SCAN in our DFT code at 500 eV (PAW, Γ point, dipole correction) then relaxed it for up to 12 steps, towards 0.12 eV/Å. Atoms tagged 0 stayed where the potentials put them, and those tagged 2 moved as one body. The undoped stacks' and crystalline oxides' values were calculated beforehand in our DFT code, with the same PAW files. A threshold shift is the vacuum step of a blank, which is the same stack with a layer of HfO₂, less this stack's. The learned potential is poor for open 4f shells, so it melted Y in place of Sm, and only the DFT relaxation tells the two apart. There Sm is trivalent, with its 4f electrons held in the core, so their levels are left out of the gap.", "check_against_measurements": "This method missed its check: for six elements, differences between mean shifts were 0.32 V off, where 0.25 was allowed and predicting no change gives 0.44. That supports a large change's direction, and not its size. The other quantities are unchecked. No measured shift was compared for Sm. Measured with Sr alone, in other stacks: the most negative of five caps of unknown dose (Kirsch et al., Applied Physics Letters, 2008), whose shifts were 0.25 to 0.6 V in size (Sivasubramani et al., VLSI Symposium 2007).", "limits": "There is no silicon channel, gate metal or fixed charge, and the layer was put at the interface by hand. The potentials have no explicit long-range electrostatics. PET-MAD's energies favour large dipoles more than r²SCAN's do, so it probably exaggerates differences between layers. The slab's free faces can set its gap. The melt's height is fixed by an assumed volume for each oxide, which the added thickness mostly repeats.", "note": "This is one small glass. Its step scatters from glass to glass by 0.6 to 1.2 V, depending on the layer, so only the mean of many is a prediction. A state's shares are as our DFT code divides it among the atoms, and another division would give other shares.", "caution": "Some of these results are doubtful; see the notes after them.", "zero_of_the_shifts": "The blank only adds HfO₂ to HfO₂, which should shift nothing, yet its vacuum step lies 0.26 ± 0.05 V from that of the stack with no layer, for an unknown cause. So the zero of these shifts is unsure by about that much, and those from the blank were mostly more negative than the measured ones.", "threshold_shift_of_all_cells_V": {"mean": -0.923, "standard_error": 0.067, "cells": 128, "mean_from_the_stack_with_no_layer": -0.659}, "r2SCAN": {"vacuum_step_hafnia_less_silica_eV": -1.34, "slab_gap_eV": 3.794, "highest_filled_state_shares": {"O": 0.94, "Si": 0.04, "Hf": 0.0, "Sr": 0.02, "Sm": 0.0}, "lowest_empty_state_shares": {"O": 0.47, "Si": 0.03, "Hf": 0.42, "Sr": 0.05, "Sm": 0.04}, "threshold_shift_V": -1.046, "largest_force_left_eV_per_angstrom": 0.094, "dopants": {"Sm": {"effective_coordination_number": 6.07, "oxygen_bond_angstrom": 2.343, "share_of_its_oxygens_on_Si": 0.46, "share_of_its_oxygens_on_Hf": 0.67}, "Sr": {"effective_coordination_number": 4.33, "oxygen_bond_angstrom": 2.549, "share_of_its_oxygens_on_Si": 0.72, "share_of_its_oxygens_on_Hf": 0.44}}, "Si_O_Si_bridges": 39, "oxygens_on_one_Si": 18, "O_O_bonds": 0}, "structure_from_the_learned_potentials": {"cell_angstrom": [10.5, 10.5, 29.0], "elements": "O Si Si Si O O O Si O O O Si Si O Si O Si Si Si O Si O O Si O O O Si Si O O O O O Si O O Si O O Si O O O O Si O O Si O O O O Si O Si O O O Si Si O O Si O O O O O O O O Hf O O Hf O O O O Hf O O Hf Hf O Hf O O O Hf O Hf O O O O O Hf O Hf O O O Hf O O Hf O O Hf Hf O O Hf O O O O Hf Hf O O O O Hf O Hf O O Hf O O O Hf O O O Hf O Hf O O Hf O Sr Sm O O Sm O Sr O O O Sm Sr O O Sr O Sm", "tags": "111000111110010001101110010110011100010110000011001010110000011100100001212122111212211222111112212121112212111121222211221111222212112222221121111111111111111111", "positions_angstrom": [[4.661, 1.001, 14.698], [3.113, 1.45, 14.231], [6.351, 7.343, 9.078], [1.159, 3.825, 5.862], [6.919, 7.622, 5.878], [6.469, 1.469, 6.099], [10.095, 4.009, 9.773], [9.436, 2.639, 10.496], [9.956, 0.971, 15.875], [7.954, 10.403, 10.918], [3.934, 8.046, 14.86], [8.874, 3.632, 6.188], [10.361, 4.846, 8.363], [2.373, 8.579, 12.7], [3.841, 4.795, 5.666], [1.033, 4.197, 7.449], [7.846, 0.888, 6.777], [7.294, 0.954, 9.87], [4.714, 9.94, 9.76], [4.77, 3.497, 5.267], [8.113, 7.845, 14.285], [10.044, 1.253, 9.81], [3.657, 6.146, 13.052], [8.081, 8.376, 6.762], [1.217, 0.791, 8.099], [6.526, 7.531, 14.29], [1.856, 8.238, 7.28], [2.889, 7.375, 13.676], [0.522, 0.069, 9.344], [8.982, 2.022, 6.481], [10.392, 9.069, 8.732], [8.569, 8.541, 12.933], [5.485, 8.529, 9.75], [8.936, 6.462, 14.687], [2.26, 1.358, 6.996], [3.602, 4.779, 7.265], [3.718, 9.927, 8.49], [0.614, 10.45, 15.259], [2.317, 4.683, 5.074], [7.802, 2.49, 10.188], [6.205, 1.632, 14.883], [7.567, 8.204, 8.321], [1.594, 2.268, 5.848], [10.159, 4.002, 5.236], [4.715, 6.122, 5.344], [6.066, 3.047, 6.15], [2.896, 2.986, 14.34], [5.679, 0.735, 9.829], [0.318, 7.854, 7.755], [0.245, 6.421, 8.529], [1.292, 10.081, 10.717], [8.157, 9.908, 6.221], [2.632, 0.759, 12.844], [4.162, 3.597, 8.208], [9.597, 2.423, 12.07], [5.426, 7.525, 15.489], [7.372, 3.883, 5.626], [3.384, 2.216, 7.809], [7.768, 0.681, 8.362], [3.17, 9.232, 7.113], [5.41, 7.195, 6.354], [4.109, 3.996, 9.736], [6.924, 6.455, 10.259], [2.475, 9.97, 11.881], [5.585, 6.609, 7.869], [2.811, 0.039, 6.22], [3.867, 9.943, 11.102], [9.612, 7.793, 6.634], [8.996, 4.578, 7.51], [4.389, 8.449, 6.422], [5.712, 3.369, 7.722], [5.718, 8.854, 16.427], [4.167, 0.092, 23.498], [1.933, 10.386, 18.213], [5.64, 0.093, 22.113], [8.448, 0.063, 19.862], [2.875, 8.85, 23.87], [8.16, 7.091, 21.918], [4.186, 7.622, 18.063], [6.602, 1.532, 16.499], [3.148, 3.626, 19.727], [8.163, 3.592, 21.919], [1.721, 5.335, 20.222], [4.168, 3.593, 23.5], [6.752, 5.345, 22.404], [7.033, 8.868, 20.309], [8.382, 3.616, 19.735], [5.635, 7.094, 22.11], [0.068, 1.842, 23.921], [0.068, 8.844, 23.923], [5.751, 1.944, 18.483], [1.625, 6.935, 14.613], [0.497, 5.293, 18.468], [7.149, 10.428, 18.274], [7.079, 3.613, 18.161], [2.914, 0.094, 21.912], [5.315, 8.841, 23.926], [9.53, 5.406, 19.875], [9.42, 3.592, 23.501], [4.312, 8.922, 20.154], [1.501, 5.347, 22.399], [6.549, 3.076, 14.342], [9.486, 1.813, 19.933], [9.559, 8.771, 20.025], [1.505, 1.844, 22.397], [0.384, 7.096, 22.108], [6.981, 1.84, 20.159], [6.755, 1.843, 22.406], [1.685, 7.114, 18.263], [4.481, 3.465, 18.032], [8.152, 0.003, 16.463], [10.495, 7.111, 15.817], [5.64, 3.594, 22.113], [9.685, 3.642, 18.07], [1.504, 8.845, 22.396], [0.389, 0.094, 22.107], [0.066, 5.344, 23.923], [5.313, 5.344, 23.926], [4.56, 0.122, 18.14], [3.094, 7.163, 19.778], [9.417, 7.093, 23.5], [8.166, 0.087, 21.92], [7.048, 5.338, 20.246], [1.732, 8.847, 20.25], [1.836, 3.712, 18.172], [0.49, 8.823, 18.584], [2.912, 3.595, 21.916], [9.422, 0.09, 23.499], [8.126, 5.345, 23.874], [8.129, 1.845, 23.875], [3.192, 0.159, 19.852], [2.872, 5.349, 23.869], [9.762, 7.216, 17.848], [0.846, 9.083, 16.22], [6.753, 8.843, 22.403], [2.908, 7.102, 21.914], [0.387, 3.595, 22.108], [2.876, 1.846, 23.869], [4.164, 7.095, 23.498], [5.316, 1.843, 23.926], [5.748, 8.842, 18.662], [1.796, 1.828, 20.192], [8.126, 8.842, 23.876], [8.338, 7.068, 19.798], [4.315, 1.874, 19.988], [8.792, 8.028, 10.666], [5.693, 5.407, 18.291], [0.449, 5.312, 16.374], [5.316, 6.036, 16.103], [3.411, 9.514, 16.606], [4.189, 5.43, 19.821], [2.947, 4.815, 15.686], [0.215, 10.168, 13.759], [7.38, 0.51, 14.466], [2.179, 0.584, 15.378], [8.915, 0.455, 12.848], [5.138, 4.96, 11.52], [8.61, 8.753, 15.6], [9.628, 10.394, 18.083], [8.314, 4.11, 15.838], [6.985, 7.226, 18.332], [0.494, 1.849, 18.363]]}, "structure_after_r2SCAN": {"cell_angstrom": [10.5, 10.5, 29.0], "elements": "O Si Si Si O O O Si O O O Si Si O Si O Si Si Si O Si O O Si O O O Si Si O O O O O Si O O Si O O Si O O O O Si O O Si O O O O Si O Si O O O Si Si O O Si O O O O O O O O Hf O O Hf O O O O Hf O O Hf Hf O Hf O O O Hf O Hf O O O O O Hf O Hf O O O Hf O O Hf O O Hf Hf O O Hf O O O O Hf Hf O O O O Hf O Hf O O Hf O O O Hf O O O Hf O Hf O O Hf O Sr Sm O O Sm O Sr O O O Sm Sr O O Sr O Sm", "tags": "111000111110010001101110010110011100010110000011001010110000011100100001212122111212211222111112212121112212111121222211221111222212112222221121111111111111111111", "positions_angstrom": [[4.261, 1.198, 14.709], [2.781, 1.714, 14.077], [6.329, 7.358, 9.087], [1.159, 3.825, 5.862], [6.919, 7.622, 5.878], [6.469, 1.469, 6.099], [10.104, 4.026, 9.764], [9.415, 2.683, 10.471], [9.513, 1.125, 15.494], [7.854, 10.443, 10.871], [3.729, 8.274, 14.755], [8.874, 3.632, 6.188], [10.361, 4.846, 8.363], [2.299, 8.685, 12.555], [3.841, 4.795, 5.666], [1.033, 4.197, 7.449], [7.846, 0.888, 6.777], [7.244, 1.012, 9.828], [4.715, 9.99, 9.75], [4.77, 3.497, 5.267], [7.879, 8.024, 14.157], [10.012, 1.275, 9.816], [3.455, 6.233, 13.11], [8.081, 8.376, 6.762], [1.217, 0.791, 8.099], [6.28, 7.841, 14.082], [1.856, 8.238, 7.28], [2.712, 7.533, 13.603], [0.479, 0.094, 9.313], [8.982, 2.022, 6.481], [10.392, 9.069, 8.732], [8.455, 8.642, 12.829], [5.496, 8.585, 9.742], [8.632, 6.632, 14.634], [2.26, 1.358, 6.996], [3.602, 4.779, 7.265], [3.718, 9.927, 8.49], [0.292, 10.661, 15.065], [2.317, 4.683, 5.074], [7.782, 2.53, 10.159], [5.822, 1.844, 14.714], [7.567, 8.204, 8.321], [1.594, 2.268, 5.848], [10.159, 4.002, 5.236], [4.715, 6.122, 5.344], [6.066, 3.047, 6.15], [2.657, 3.26, 14.076], [5.634, 0.822, 9.761], [0.318, 7.854, 7.755], [0.245, 6.421, 8.529], [1.296, 10.123, 10.628], [8.157, 9.908, 6.221], [2.474, 0.904, 12.719], [4.162, 3.597, 8.208], [9.552, 2.564, 12.05], [5.241, 7.826, 15.33], [7.372, 3.883, 5.626], [3.384, 2.216, 7.809], [7.768, 0.681, 8.362], [3.17, 9.232, 7.113], [5.41, 7.195, 6.354], [4.103, 3.982, 9.74], [6.89, 6.486, 10.282], [2.44, 10.087, 11.784], [5.585, 6.609, 7.869], [2.811, 0.039, 6.22], [3.884, 10.065, 11.107], [9.612, 7.793, 6.634], [8.996, 4.578, 7.51], [4.389, 8.449, 6.422], [5.712, 3.369, 7.722], [5.55, 9.174, 16.262], [3.852, 0.461, 23.328], [1.64, 10.724, 18.047], [5.325, 0.462, 21.943], [8.146, 0.424, 19.687], [2.56, 9.219, 23.7], [7.845, 7.46, 21.748], [3.988, 7.875, 17.931], [6.308, 1.899, 16.302], [2.846, 3.962, 19.574], [7.848, 3.961, 21.75], [1.399, 5.715, 20.06], [3.853, 3.962, 23.33], [6.437, 5.714, 22.234], [6.731, 9.244, 20.153], [8.085, 3.976, 19.574], [5.32, 7.463, 21.941], [-0.246, 2.211, 23.751], [-0.247, 9.213, 23.753], [5.454, 2.278, 18.336], [1.39, 7.209, 14.493], [0.206, 5.658, 18.323], [6.815, 10.809, 18.124], [6.783, 3.909, 18.003], [2.599, 0.463, 21.742], [5.0, 9.21, 23.756], [9.24, 5.753, 19.746], [9.104, 3.961, 23.331], [4.0, 9.272, 19.988], [1.186, 5.716, 22.229], [6.074, 3.251, 14.026], [9.182, 2.168, 19.729], [9.265, 9.143, 19.846], [1.19, 2.214, 22.227], [0.069, 7.465, 21.938], [6.68, 2.192, 20.01], [6.44, 2.212, 22.236], [1.431, 7.488, 18.082], [4.164, 3.772, 17.865], [7.742, 0.206, 16.281], [10.246, 7.372, 15.669], [5.324, 3.963, 21.944], [9.356, 4.057, 17.884], [1.189, 9.214, 22.226], [0.074, 0.464, 21.937], [-0.249, 5.713, 23.753], [4.998, 5.713, 23.756], [4.274, 0.461, 17.996], [2.797, 7.51, 19.62], [9.102, 7.462, 23.33], [7.851, 0.456, 21.75], [6.762, 5.701, 20.079], [1.422, 9.209, 20.078], [1.56, 4.093, 18.013], [0.2, 9.169, 18.4], [2.597, 3.964, 21.746], [9.107, 0.46, 23.33], [7.811, 5.714, 23.704], [7.814, 2.214, 23.705], [2.885, 0.51, 19.689], [2.557, 5.718, 23.7], [9.511, 7.511, 17.702], [0.566, 9.374, 16.09], [6.438, 9.212, 22.234], [2.593, 7.472, 21.744], [0.072, 3.964, 21.938], [2.561, 2.215, 23.699], [3.85, 7.464, 23.329], [5.001, 2.212, 23.756], [5.466, 9.186, 18.529], [1.498, 2.189, 20.012], [7.811, 9.212, 23.706], [8.081, 7.423, 19.653], [4.025, 2.218, 19.842], [8.758, 8.08, 10.624], [5.39, 5.778, 18.151], [0.259, 5.618, 16.237], [5.204, 6.324, 15.905], [3.141, 9.899, 16.377], [3.856, 5.76, 19.721], [2.693, 5.054, 15.511], [0.093, 10.217, 13.57], [6.926, 0.671, 14.32], [1.758, 0.98, 15.229], [8.707, 0.611, 12.831], [4.98, 4.897, 11.647], [8.349, 8.983, 15.434], [9.287, 10.707, 17.849], [7.813, 4.37, 15.705], [6.768, 7.628, 18.177], [0.206, 2.205, 18.103]]}, "notes_on_the_results": {"known_limit": "Where our DFT code holds a lanthanide's 4f shell in the core, it uses pslibrary's PAW files with an added f projector. That projector was set by agreement with VASP, so a repeat in VASP isn't wholly independent. "}, "run_times": ["melt and quench of 2 cells with the learned potential PET-MAD, 64 runs (162 atoms): 2,085 to 5,682 s each on 4 vCPUs (AMD EPYC, Intel Xeon).", "r²SCAN relaxation in our DFT code, 128 runs (162 atoms): 158 to 825 s each on 16 vCPUs (AMD EPYC, Intel Xeon).", "HSE06 single point in our DFT code, 4 runs (162 atoms): 717 to 1,024 s each on 16 vCPUs (Intel Xeon)."]}